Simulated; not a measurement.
{"formula": "Sr4InSi", "space_group": "C2/c", "property": "relaxed structure and formation energy", "method": {"name": "r²SCAN", "program": "dft", "known_error": "On alloys and other crystals with few anions or none in our tests, it missed measured formation enthalpies by 0.05 eV per atom and volumes by 1.5% on average. Its competing phases and elements may have used any of our builds. Put on one zero, their energies agreed within 0.13 meV per atom in nine of ten, but about one magnetic run in fifty ended in another state."}, "notes": ["A learned potential took the relaxation's first steps, and DFT finished it. No distortion of lower symmetry was looked for, except any that an order of spins or orbitals brings, so the crystal may be unstable against one.", "The hull is built from a list of measured and predicted phases of these elements, in the same method. Most of those were relaxed by a learned potential and then loosely by DFT, which in a few left the potential's cell as it was.", "The states at the Fermi level are averaged over about 0.1 eV.", "A label such as Sr1 counts that element's sites, in the structure's order.", "The formation energy is relative to fcc Sr (ferromagnetic in r²SCAN, unlike the real metal; the moments lower that metal by about 8 meV per Sr atom), tetragonal In and diamond Si.", "Our list of phases has no other structure of this formula, so none was compared."], "caution": "Some of these results are doubtful; see the notes after them.", "values": {"formation_energy_eV_per_atom": -0.386, "energy_above_hull_meV_per_atom": 65, "cohesive_energy_eV_per_atom": 2.76, "band_gap_eV": 0.0, "states_at_fermi_level_per_eV_per_atom": 0.33, "unenhanced_sommerfeld_coefficient_mJ_per_K2_per_mol_of_atoms": 0.78, "density_g_per_cm3": 3.56, "volume_Å3_per_atom": 38.33, "magnetic_order": "ferromagnetic", "kind_of_order_is_decided_in_this_method": false, "net_moment_μB_per_formula_unit": 0.19, "dimensions_of_bonding": 3, "is_polar": false, "nearest_neighbours_Å": {"Sr–Si": 3.16, "Sr–In": 3.49}, "neighbours": {"Sr1": "2 Si at 3.16 and 3.17 Å, 2 In at 3.49 and 3.63 Å and 7 Sr at 3.74 to 4.18 Å", "Sr2": "2 Si at 3.28 and 3.41 Å, 2 In at 3.59 and 3.60 Å and 7 Sr at 3.88 to 4.18 Å", "In": "8 Sr at 3.49 to 3.63 Å", "Si": "8 Sr at 3.16 to 3.41 Å"}, "shortest_distances_of_other_pairs_Å": {"Si–Si": 3.45}, "lowest_mixture_of_other_formulas": [{"formula": "Sr5InSi2", "space_group": "I4/mcm", "share_of_atoms": 0.471, "formation_energy_eV_per_atom": -0.499, "structure_is_from": "Alexandria"}, {"formula": "Sr28In11", "space_group": "Imm2", "share_of_atoms": 0.382, "formation_energy_eV_per_atom": -0.388, "structure_is_from": "the Materials Project"}, {"formula": "Sr2Si", "space_group": "Pnma", "share_of_atoms": 0.147, "formation_energy_eV_per_atom": -0.463, "structure_is_from": "the Materials Project"}], "energy_above_that_mixture_meV_per_atom": 65}, "structure": {"cell": {"a": 9.482, "b": 14.61, "c": 6.903, "beta": 105.87}, "sites": [["Sr", "8f", 0.1089, 0.1682, 0.0394], ["Sr", "8f", 0.2076, 0.429, 0.4072], ["In", "4e", 0, 0.6356, 0.25], ["Si", "4e", 0, 0.0011, 0.25]], "relaxed_in": "r²SCAN", "before_relaxation": {"source": "a calculated one from the Alexandria database", "space_group": "C2/c", "cell": {"a": 9.801, "b": 14.877, "c": 6.556, "beta": 109.48}, "sites": [["Sr", "8f", 0.1134, 0.1719, 0.0565], ["Sr", "8f", 0.2071, 0.4277, 0.3615], ["In", "4e", 0, 0.6319, 0.25], ["Si", "4e", 0, 0.0016, 0.25]]}}, "notes_on_the_results": {"notes": ["The magnetic order is undecided, since a rougher run with opposed spins, which are slight within the atomic spheres, ended near or below parallel spins and wasn't followed up. DFT often gives a metal weak moments that the real one lacks, so this one's may not be real."]}, "run_times": {"relaxation_and_ground_state": ["The learned potential PET-MAD, first guess at the structure, which DFT may not use (12 atoms): 10 s on 4 vCPUs (AMD EPYC).", "r²SCAN single point, 2 runs (12 atoms): 16 s (80 k-points, light settings) and 38 s (24 k-points, spin-polarised) on 4 vCPUs (AMD EPYC).", "r²SCAN single point, 8 runs (spin-polarised, light settings): from 14 s (12 atoms, 80 k-points) to 38 s (24 atoms, 40 k-points) on 16 vCPUs (AMD EPYC), summing to 3.4 min.", "r²SCAN relaxation, 4 runs (12 atoms): from 25 s (216 k-points, 5 steps) to 81 s (216 k-points, spin-polarised, 6 steps) on 16 vCPUs (AMD EPYC), summing to 3.3 min.", "r²SCAN single point with band energies (12 atoms, 216 k-points, bands at 159 k-points, spin-polarised): 63 s on 16 vCPUs (AMD EPYC).", "Together these used 2.1 vCPU-hours."]}}